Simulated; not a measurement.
{"formula": "MgIr3B", "space_group": "R-3m", "property": "plasma frequency and Fermi velocity", "method": {"name": "r²SCAN", "program": "The DFT code and BoltzTraP2 26.3.1", "known_error": "In our tests on 28 metals, its plasma frequencies missed the measured ones by 13% in the median and were mostly too high, most of all in the magnets Fe and FeSn, at 1.7 and 2.6 times the measured."}, "notes": ["BoltzTraP2 interpolated the bands from 1144 irreducible k-points. The sums over the Fermi surface are at 300 K, without spin–orbit coupling. The plasma frequency is Drude's, unscreened. All electrons are taken to have one mean free path λ, which isn't calculated. Correlations that make electrons heavier are left out."], "structure": {"cell": {"a": 5.558, "c": 15.454}, "sites": [["Mg", "6c", 0, 0, 0.1017], ["Ir", "18h", 0.1626, 0.8374, 0.4238], ["B", "6c", 0, 0, 0.3293]], "relaxed_in": "r²SCAN", "starting_structure": "a calculated one from the Alexandria database"}, "values": {"plasma_frequency_eV": 3.8, "rms_fermi_velocity_1e5_m_per_s": 3.61, "resistivity_times_mean_free_path_1e-16_ohm_m2": 13.5, "lowest_plasma_frequency_eV": 3.51, "highest_plasma_frequency_eV": 3.94, "resistivity_times_mean_free_path_along_best_axis_1e-16_ohm_m2": 13.2, "resistivity_times_mean_free_path_along_worst_axis_1e-16_ohm_m2": 13.7}, "ground_state": {"method": "r²SCAN", "program": "dft", "energy_above_hull_meV_per_atom": 62, "magnetic_order": "none"}, "notes_on_the_results": {"notes": ["The plasma frequency is 3.94 eV in the ab plane and 3.51 along c, with a root mean square of 3.80. On their own k-mesh, these sums have 0.58 states per eV and atom at the Fermi level.", "The resistivity times λ is 13.7 × 10⁻¹⁶ Ω m² in the ab plane and 13.2 along c, with a harmonic mean of 13.5."]}, "run_times": {"this_property": ["r²SCAN single point with band energies (10 atoms, 7×7×7 k-mesh, bands at 72 k-points): 25 s on 4 vCPUs (Intel Xeon).", "r²SCAN single point with band energies, 6 runs (10 atoms, 7×7×7 k-mesh): from 10 s (bands at 189 k-points) to 37 s (bands at 320 k-points) on 16 vCPUs (Intel Xeon), summing to 2.2 min.", "BoltzTraP2, band interpolation and Boltzmann transport, 4 runs (10 atoms, 6 bands): from 5 s (72 irreducible k-points) to 12 s (1,144 irreducible k-points) on 4 vCPUs (AMD EPYC), summing to 28 s.", "Together these used 39 vCPU-minutes."]}}